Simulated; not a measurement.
{"formula": "YTiSi2O7", "space_group": "C2", "property": "refractive index and optical absorption", "method": {"name": "r²SCAN+U by independent particles, moved to HSE06's gap, without excitons, local fields, phonons or spin–orbit coupling", "program": "dft", "known_error": "We have no test on magnets, and in our tests on 54 other crystals with direct gaps over 1.2 eV, it missed the refractive index measured below the gap by 3% on average."}, "notes": ["In a magnet one shift for all transitions is crude, and those within an ion's own shell, which colour many such crystals, are missing.", "The onsets share the error of HSE06's gap. In our tests on seven magnetic oxides of Ti or V, HSE06's gap was 0.9 to 2.2 eV wider than the measured one.", "Coordinates of k are in the reciprocal axes of the conventional cell.", "The remaining notes are on the crystal's structure and ground state.", "r²SCAN+U can choose the wrong magnetic order, or give one to a crystal that really has none.", "A U can give moments to a compound with one d electron that really has none, as it does the metal SrVO₃, and VO₂, whose ions really pair."], "caution": "The crystal's structure or ground state is in some doubt; see the notes after the results.", "values": {"refractive_index_at_long_wavelengths": 1.77, "electronic_permittivity": 3.13, "refractive_index_at_589_nm": 1.79, "refractive_index_at_589_nm_by_polarisation": {"perpendicular to the ab plane": 1.76, "along b": 1.79, "along a": 1.82}, "birefringence_at_long_wavelengths": 0.054, "birefringence_at_589_nm": 0.057, "abbe_number": 46, "onset_of_direct_absorption_at_1_per_μm_eV": 3.34, "onset_above_band_gap_eV": 0.07, "onset_of_direct_absorption_at_10_per_μm_eV": 6.15, "direct_absorption_at_589_nm_per_μm": 0, "efficiency_of_an_ideal_solar_cell_0.5_μm_thick_by_direct_absorption_percent": 0.9}, "structure": {"cell": {"a": 6.653, "b": 8.604, "c": 4.641, "beta": 100.57}, "sites": [["Y", "2a", 0, 0, 0], ["Ti", "2a", 0, 0.614, 0], ["Si", "4c", 0.2206, 0.293, 0.4142], ["O", "2b", 0, 0.2433, 0.5], ["O", "4c", 0.1187, 0.8003, 0.2797], ["O", "4c", 0.2104, 0.453, 0.228], ["O", "4c", 0.2354, 0.6463, 0.791]], "relaxed_in": "r²SCAN+U (U = 1.4 eV on Ti)", "starting_structure": "a calculated one from the Alexandria database"}, "ground_state": {"method": "r²SCAN+U", "program": "dft", "energy_above_hull_meV_per_atom": 0, "magnetic_order": "ferromagnetic", "kind_of_order_is_decided_in_this_method": false}, "notes_on_the_results": {"notes": ["Every transition is moved up by 1.13 eV, which makes the least direct gap 3.34 eV, as in HSE06. The band gap in HSE06 is 3.27 eV, and without phonons nothing is absorbed between the two.", "The transition across r²SCAN+U's least direct gap, at a point near k = (0.26, 0.5, 0.29), is forbidden or nearly so: its Kane energy 2|p|²/m is under 0.01 eV. No transition at that point up to 3.0 eV higher has a mean Kane energy of 1 eV.", "The polarisations' onsets lie close together: their spread, from where one reaches 1 per μm to where all do, is 0.01 eV.", "Up to 10 eV, the mean ε₂, smoothed by 0.1 eV, has peaks of 1.0 at 6.8 eV and 3.5 at 9.0 eV.", "The remaining notes are on the crystal's structure and ground state.", "The magnetic order is undecided, since the lowest states are too close to rank with confidence.", "The gap depends on the order: in r²SCAN+U and on the same k-points, another state, with opposed spins and no net moment, has a gap that is 0.08 eV wider."]}, "run_times": {"this_property": ["HSE06 single point with band energies (11 atoms, 75 k-points, bands at 9 k-points, spin-polarised): 42 s on 16 vCPUs (AMD EPYC).", "r²SCAN+U single point with independent-particle optics (11 atoms, 360 k-points, 180-point k-mesh for the optics, 78 bands, k·p interpolation between the k-points, spin-polarised): 35 s on 16 vCPUs (AMD EPYC).", "r²SCAN+U single point with independent-particle optics (11 atoms, 360 k-points, 1 k-point for the optics, 26 empty bands, spin-polarised): 36 s on 16 vCPUs (AMD EPYC).", "Together these used 30 vCPU-minutes."]}}